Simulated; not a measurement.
{"formula": "LuAu2", "space_group": "I4/mmm", "property": "relaxed structure and ground state", "method": {"name": "r²SCAN+D3", "program": "dft", "in_general": "The crystal is relaxed with density functional theory in a plane-wave PAW code, using r²SCAN+D3, with spin. That is r²SCAN, a meta-GGA functional, with the D3(BJ) correction for dispersion forces. DFT starts from a learned potential's guess (PET-MAD or PET-OMat) where that lies near the starting structure, and from the starting structure too where the guess goes far. A few collinear magnetic orders are tried wherever a moment survives, and the relaxation keeps the starting symmetry unless such an order lowers it. All this is at 0 K, for perfectly ordered crystals, without zero-point energy, spin–orbit coupling or a Hubbard U. D3 adds an attraction between pairs of atoms, whose strength goes by their elements and their numbers of neighbours. It is used with Becke–Johnson damping and without its three-body term. D4 has one, but its pair terms differ too, since they depend on charges and have other fitted numbers. In the binding between layers, chains or molecules, that difference outweighed the triples in about half of 38 crystals that we compared. For some elements the pairs' strength can change abruptly with the number of neighbours, which put steps of up to 75 meV per atom in the energies of their measured crystals as we scaled the cells. Such steps turned up with Cr, Mn, Fe, Co, Ni, Ge, Mo, Tc, Ru, Pd, In, Sn, W, Re, Tl and Pb, though seldom with some of them."}, "structure": {"cell": {"a": 3.626, "c": 8.87}, "sites": [["Lu", "2a", 0, 0, 0], ["Au", "4e", 0, 0, 0.3353]], "relaxed_in": "r²SCAN+D3", "starting_structure": "a calculated one from the Materials Project", "before_relaxation": {"space_group": "I4/mmm", "cell": {"a": 3.645, "c": 8.897}, "sites": [["Lu", "2a", 0, 0, 0], ["Au", "4e", 0, 0, 0.3361]]}}, "values": {"volume_Å3_per_atom": 19.43, "density_g_per_cm3": 16.2, "formation_energy_eV_per_atom": -0.923, "band_gap_eV": 0.0, "magnetic_order": "none"}, "notes_on_the_results": {"notes": ["Relaxed LuAu₂: space group I4/mmm, 3 atoms in the primitive cell, 19.43 Å³ per atom, 16.20 g/cm³", "Neighbours: Lu has 10 Au (8 at 2.95 and 2 at 2.97 Å) and 4 Lu at 3.63 Å. Au has 5 Au (1 at 2.92 and 4 at 2.98 Å) and 5 Lu (4 at 2.95 and 1 at 2.97 Å).", "Formation energy: −0.923 eV per atom, from hcp Lu (space group P6_3/mmc, ferromagnetic in r²SCAN+D3, unlike the real metal; the moments lower it by about 25 meV per atom) and fcc Au (space group Fm-3m).", "Magnetism: no moments. No lower state came from starting with parallel spins.", "Band gap (r²SCAN+D3): none, so it is a metal. The density of states at the Fermi level, averaged over about 0.1 eV, is 0.31 per eV per atom."]}, "run_times": {"this_calculation": ["r²SCAN+D3 single point, 4 runs (3 atoms): from 6 s (147 k-points, spin-polarised) to 8 s (512 k-points, spin-polarised, light settings) on 4 vCPUs (Intel Xeon), summing to 27 s.", "r²SCAN+D3 relaxation (3 atoms, 600 k-points, 5 steps): 9 s on 4 vCPUs (Intel Xeon).", "r²SCAN+D3 relaxation (3 atoms, 3,888 k-points, 4 steps): 9 s on 16 vCPUs (Intel Xeon).", "r²SCAN+D3 single point with band energies (3 atoms, 864 k-points, bands at 336 k-points): 11 s on 4 vCPUs (Intel Xeon).", "s-dftd3, D3 dispersion energies at several volumes (3 atoms): 1 s on 4 vCPUs (Intel Xeon).", "Together these used 5.6 vCPU-minutes."]}}